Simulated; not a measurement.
{"formula": "KLiS", "space_group": "P4/nmm", "property": "effective masses", "method": {"name": "r²SCAN without spin–orbit coupling or phonons, as the bare bands' conductivity masses, averaged over each edge's carriers at 300 K", "program": "The DFT code and BoltzTraP2 26.3.1", "known_error": "In our tests against HSE06 with spin–orbit coupling, r²SCAN's mean masses were 8% off for the electrons of 12 semiconductors and 13% off for the holes of nine, which were mostly too light."}, "notes": ["A carrier's mass is the harmonic mean over directions.", "The distance to the next band is the least at one k-point, among the states within 0.1 eV of the edge.", "The remaining notes are on the crystal's structure and ground state.", "The gap in r²SCAN is typically 20 to 30% too narrow, by our tests."], "caution": "The crystal's structure or ground state is in some doubt; see the notes after the results.", "values": {"electron_mass_mₑ": 0.39, "electron_masses_by_direction_mₑ": {"in the ab plane": 0.42, "along c": 0.33}, "electron_density_of_states_mass_mₑ": 0.38, "effective_density_of_conduction_states_at_300_K_per_cm3": 5.8e+18, "conduction_bottom_at": "Γ", "distance_to_the_next_conduction_band_eV": 0.72, "hole_mass_mₑ": 1.6, "hole_masses_by_direction_mₑ": {"in the ab plane": 1.1, "along c": 25}, "hole_density_of_states_mass_mₑ": 4.2, "effective_density_of_valence_states_at_300_K_per_cm3": 2.2e+20, "valence_top_at": "Z", "distance_to_the_next_valence_band_eV": 0.0}, "structure": {"origin_choice": 2, "cell": {"a": 4.309, "c": 6.956}, "sites": [["K", "2c", 0.25, 0.25, 0.3404], ["Li", "2a", 0.75, 0.25, 0], ["S", "2c", 0.25, 0.25, 0.8121]], "relaxed_in": "r²SCAN", "starting_structure": "a calculated one from the Materials Project"}, "ground_state": {"method": "r²SCAN", "program": "dft", "energy_above_hull_meV_per_atom": 0, "magnetic_order": "none"}, "notes_on_the_results": {"notes": ["Two bands meet at the valence top.", "The remaining notes are on the crystal's structure and ground state.", "Learned potentials relaxed some other structures of this formula and put them higher, and DFT didn't calculate them, so one may still be lower."]}, "run_times": {"this_property": ["r²SCAN single point with band energies, 5 runs (6 atoms, 64 k-points): from 5 s (bands at 50 k-points) to 10 s (bands at 178 k-points) on 4 vCPUs (AMD EPYC), summing to 36 s.", "r²SCAN single point with band energies, 2 runs (6 atoms, 64 k-points, bands at 320 k-points): 4 to 6 s each on 16 vCPUs (AMD EPYC).", "BoltzTraP2, band interpolation and Boltzmann transport (6 atoms, 4 bands, 520 irreducible k-points): 22 s on 4 vCPUs (AMD EPYC).", "Together these used 6.5 vCPU-minutes."]}}